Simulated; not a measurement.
{"formula": "CsO3", "space_group": "P2_1/c", "property": "a calculation that gave no result", "of": {"calculation": "magnetocrystalline anisotropy", "settings": {"functional": "r2SCAN", "self-consistent": false}}, "method": {"name": "magnetocrystalline anisotropy, for the crystal as relaxed in r²SCAN", "program": "dft"}, "notes": ["The remaining notes are on the crystal's structure and ground state.", "r²SCAN can choose the wrong magnetic order, or give one to a crystal that really has none."], "caution": "The crystal's structure or ground state is in some doubt; see the notes after the results.", "structure": {"cell": {"a": 6.687, "b": 6.301, "c": 9.037, "beta": 120.76}, "sites": [["Cs", "4e", 0.2394, 0.2422, 0.087], ["O", "4e", 0.0884, 0.5711, 0.7892], ["O", "4e", 0.258, 0.7158, 0.8713], ["O", "4e", 0.3198, 0.7458, 0.0372]], "relaxed_in": "r²SCAN", "starting_structure": "a calculated one from the Materials Project"}, "ground_state": {"method": "r²SCAN", "program": "dft", "energy_above_hull_meV_per_atom": 52, "magnetic_order": "antiferromagnetic", "kind_of_order_is_decided_in_this_method": false}, "notes_on_the_results": {"notes": ["The anisotropy is not settled, since second variation couldn't be solved, and self-consistent runs alone aren't made for an order of so low a symmetry. The finest k-mesh has 30 points, with a smearing of 0.05 eV.", "The remaining notes are on the crystal's structure and ground state.", "The magnetic order is undecided, since the lowest states are too close to rank with confidence.", "The gap depends on the order: in r²SCAN and on the same k-points, another state, with a net moment of 0.5 μB per formula unit, has a gap that is 0.08 eV narrower.", "Where a spin is spread over several atoms, as here, the gap in r²SCAN was typically about half of HSE06's in our tests."]}, "run_times": {"this_calculation": ["r²SCAN single point with force-theorem magnetic anisotropy, stopped by an error (16 atoms, 30 k-points, spin-polarised): 29 s on 16 vCPUs (AMD EPYC).", "r²SCAN single point (16 atoms, 30 k-points, spin-polarised): 7 s on 16 vCPUs (AMD EPYC).", "pymatgen, Ewald sums of magnetic dipoles: 1 s on 4 vCPUs (Intel Xeon).", "Together these used 9.7 vCPU-minutes."]}}